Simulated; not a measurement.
{"material": "amorphous Hf₅₀La₃₉Al₁₁ oxynitride with 13% N", "nominal_atomic_percent": {"Al": 4.16, "Hf": 18.92, "La": 14.75, "N": 8.08, "O": 54.09}, "how_its_cells_were_made": "The learned potential PET-MAD-S 1.6 cooled 6 melts of about 99 atoms (starting temperature 4300 to 4500 K) at 95 to 98 K/ps, with its pressure corrected to DFT's, to 45% of their starting temperature, and then to 300 K in a few ps. VASP, in r²SCAN+rVV10 without spin, then relaxed each glass's atoms and volume at 0 K. Springs kept the hot anions from pairing. So fast a quench leaves more disorder than a real glass has, and the composition may really crystallise or unmix.", "cell": "Number 4 of 6. One cell's values scatter about the glass's.", "atoms_in_the_cell": {"Al": 5, "Hf": 18, "La": 15, "N": 8, "O": 54}, "structure": {"method": "A learned potential's quench, last relaxed in r²SCAN+rVV10 by our DFT code.", "cubic_cell_side_angstrom": 11.278, "positions_angstrom": {"Al": [[9.52, 7.82, 7.91], [8.59, 6.62, 10.58], [1.82, 3.45, 9.34], [5.54, 4.82, 5.59], [6.88, 3.84, 10.43]], "Hf": [[4.88, 1.93, 4.18], [1.38, 2.24, 3.16], [5.36, 8.51, 9.81], [8.97, 7.53, 2.03], [2.43, 3.56, 6.38], [3.5, 9.39, 0.92], [10.41, 10.65, 3.96], [4.01, 5.61, 0.07], [0.95, 4.47, 0.8], [11.08, 5.24, 7.54], [0.92, 7.72, 2.03], [10.79, 5.06, 3.55], [1.16, 9.34, 7.01], [2.53, 0.02, 8.96], [10.62, 7.68, 5.07], [6.81, 6.28, 8.3], [5.3, 2.62, 7.65], [0.12, 1.45, 6.75]], "La": [[8.9, 1.73, 1.81], [2.63, 10.42, 4.13], [3.49, 6.7, 7.49], [0.66, 7.58, 10.05], [7.1, 7.62, 5.0], [5.43, 0.69, 10.7], [8.5, 3.31, 5.59], [6.73, 4.45, 2.21], [9.74, 2.74, 9.6], [0.74, 0.27, 0.45], [8.48, 10.11, 10.46], [8.4, 10.97, 6.72], [3.07, 6.01, 3.73], [5.05, 10.23, 6.96], [6.54, 10.55, 2.78]], "N": [[0.76, 3.34, 7.67], [11.16, 7.6, 7.07], [0.74, 0.22, 2.95], [1.59, 0.08, 7.06], [6.58, 2.1, 3.12], [4.42, 3.38, 5.58], [9.98, 0.88, 5.31], [1.33, 4.33, 2.95]], "O": [[4.57, 5.62, 2.01], [7.29, 8.29, 2.7], [6.97, 4.89, 4.61], [9.9, 0.66, 11.02], [10.82, 6.02, 1.63], [3.28, 1.92, 2.99], [8.25, 6.96, 7.03], [2.2, 5.41, 5.98], [8.09, 3.19, 0.23], [1.6, 1.64, 9.72], [3.92, 7.69, 11.15], [8.89, 10.89, 2.73], [3.08, 11.06, 11.05], [9.86, 1.11, 8.02], [5.51, 4.23, 0.09], [9.4, 4.12, 7.64], [2.94, 8.78, 6.36], [4.44, 0.24, 5.06], [6.41, 2.59, 9.31], [6.5, 10.41, 9.11], [0.82, 6.86, 3.91], [2.65, 4.1, 10.91], [9.48, 3.59, 3.39], [6.6, 9.8, 5.27], [9.54, 8.09, 0.1], [7.33, 7.71, 9.84], [0.43, 2.5, 1.26], [6.1, 4.66, 7.29], [9.23, 6.61, 3.85], [9.31, 9.48, 8.33], [5.45, 9.64, 0.21], [5.71, 7.9, 7.63], [3.39, 3.58, 8.21], [10.57, 8.69, 2.75], [6.7, 1.71, 6.53], [9.25, 9.16, 5.22], [1.33, 2.33, 5.18], [0.54, 9.42, 5.04], [1.21, 9.61, 9.07], [4.82, 6.39, 5.35], [10.64, 5.26, 5.56], [4.2, 10.49, 2.41], [9.89, 6.62, 9.22], [7.76, 5.17, 9.71], [4.28, 0.95, 8.33], [8.1, 6.07, 0.95], [1.36, 9.12, 0.63], [2.74, 8.31, 2.71], [4.98, 6.27, 9.47], [0.16, 4.2, 10.22], [1.95, 6.31, 0.8], [3.86, 9.52, 8.93], [7.23, 0.31, 0.64], [1.57, 6.01, 8.7]]}}, "density": {"method": "The volume that VASP's r²SCAN+rVV10 gave after the learned potential's quench.", "known_error": "It was 4% from the measured density (root mean square) in 45 oxide glasses and dense films.", "g_per_cm3": 7.42}, "thermal_conductivity": {"method": "Calculated by the harmonic theory of Allen and Feldman, in r²SCAN+rVV10 without spin, by our plane-wave PAW DFT code. That relaxed the cell's atoms again at its volume, to 0.003 eV/Å, and found its force constants by perturbation theory, at 500 eV and Γ. They were interpolated to 4×4×4 wavevectors, with the long-ranged forces of the Born charges. A mode's diffusivity sums its couplings to the others by the heat flux, and we gave that sum's delta function a Gaussian's standard deviation of 1 meV, which is four spacings of the lower half of the modes. The modes have Bose–Einstein statistics, and the structure is frozen at every temperature. Anharmonicity, the long free paths of sound waves, any electrons' heat and a film's interfaces are left out.", "known_error": "It usually reads low, and it failed its check on films. For about 55 bulk oxide glasses at room temperature, it gave a median 0.8 of the measured value, and 0.65 to 1.1 for eight in ten. About a quarter of those were measured as diffusivities, which we multiplied by our own heat capacities. For 19 oxide and nitride films the median was 0.8 too, but that range was 0.5 to 1.6, and it predicted the changes between one laboratory's films no better than assuming none. In–Zn and In–Ga–Zn oxides read 0.45 to 0.75, and no oxide of Hf or Zr could be checked. Other temperatures are nearly unchecked, and the cold values can be much lower still, as Si₃N₄'s was at 100 K.", "at_300_k_w_per_m_k": 0.755, "along_x_y_and_z_at_300_k_w_per_m_k": [0.754, 0.726, 0.784], "by_temperature_w_per_m_k": {"100 K": 0.405, "150 K": 0.54, "200 K": 0.638, "250 K": 0.706, "300 K": 0.755, "400 K": 0.814, "500 K": 0.847, "600 K": 0.866}}, "dielectric_response": {"method": "Perturbation theory in r²SCAN+rVV10 by our DFT code, on a shifted 2×2×2 mesh, with the ions' part from the harmonic modes at Γ. One soft mode can dominate that part in a cell.", "known_error": "These weren't themselves checked against measurements. In 356 oxide cells both constants were a median 2% above those of a method in VASP, whose static constant erred by about 25% against measured oxides. That one was 1.6 to 1.8 times too high for five of nine films with much La or Zr, and only 0.4 to 0.6 of the four highest measured constants, those of Nb₂O₅, SrTa₂O₆, LaLuO₃ and a bismuth borate.", "electronic_dielectric_constant": 4.43, "static_dielectric_constant": 25.8, "mean_born_charges_e": {"Al": 2.87, "Hf": 4.6, "La": 4.19, "N": -3.06, "O": -2.51}}, "run_times": ["r²SCAN+rVV10 relaxation, perturbation theory with a field and Allen–Feldman sums in our DFT code (100 atoms): 844 s on 16 vCPUs (AMD EPYC)."]}